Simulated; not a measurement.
{"formula": "K2Pd3S4", "space_group": "Fddd", "property": "refractive index and optical absorption", "method": {"name": "r²SCAN by independent particles, moved to HSE06's gap, without excitons, local fields, phonons or spin–orbit coupling", "program": "dft", "known_error": "In our tests on 54 crystals with direct gaps over 1.2 eV, it missed the refractive index measured below the gap by 3% on average, while Abbe numbers were about a quarter too high, and absorption near the edge was often only half the measured."}, "notes": ["The onsets share the error of HSE06's gap. In our tests on nine compounds of Pd, Pt or Ir without moments, none an oxide, fluoride or chloride, HSE06 missed the measured gap by 0.3 eV on average, either way.", "Coordinates of k are in the reciprocal axes of the conventional cell.", "The remaining notes are on the crystal's structure and ground state.", "The gap in r²SCAN is typically 20 to 30% too narrow, by our tests."], "values": {"refractive_index_at_long_wavelengths": 2.56, "electronic_permittivity": 6.58, "refractive_index_at_589_nm": 2.99, "refractive_index_at_589_nm_by_polarisation": {"along a": 2.87, "along b": 2.85, "along c": 3.22}, "birefringence_at_long_wavelengths": 0.037, "birefringence_at_589_nm": 0.368, "abbe_number": null, "onset_of_direct_absorption_at_1_per_μm_eV": 2.3, "onset_above_band_gap_eV": 0.1, "onset_of_direct_absorption_at_10_per_μm_eV": 2.43, "direct_absorption_at_589_nm_per_μm": 0, "efficiency_of_an_ideal_solar_cell_0.5_μm_thick_by_direct_absorption_percent": 15.5}, "structure": {"origin_choice": 2, "cell": {"a": 6.12, "b": 10.704, "c": 25.839}, "sites": [["K", "16g", 0.125, 0.125, 0.5467], ["Pd", "8a", 0.125, 0.125, 0.125], ["Pd", "16g", 0.125, 0.125, 0.3742], ["S", "32h", 0.1192, 0.2912, 0.0651]], "relaxed_in": "r²SCAN", "starting_structure": "a calculated one from the Materials Project"}, "ground_state": {"method": "r²SCAN", "program": "dft", "energy_above_hull_meV_per_atom": 0, "magnetic_order": "none"}, "notes_on_the_results": {"notes": ["Every transition is moved up by 0.83 eV, which makes the least direct gap 2.30 eV, as in HSE06. The band gap in HSE06 is 2.20 eV, and without phonons nothing is absorbed between the two.", "The transition across r²SCAN's least direct gap, at a point near k = (0.34, 0.48, 0), is weak: its Kane energy 2|p|²/m is 0.30 eV, as a mean over polarisations (0.00 along a, 0.00 along b and 0.91 along c). The first transition at that point whose mean Kane energy is 1 eV or more lies 0.91 eV higher.", "Some polarisation reaches 1 per μm at 2.30 eV, and at 2.51 eV all of them do, a spread of 0.20 eV. By axis, it is first reached at 2.43 eV along a, 2.51 eV along b and 2.30 eV along c.", "Up to 9 eV, the mean ε₂, smoothed, has 5 peaks, of which the lowest in energy and the most prominent are 4.5 at 2.8 eV, 12 at 3.5 eV, 5.6 at 4.9 eV and 5.8 at 6.0 eV.", "The mean index rises by 0.3091 from 656 to 486 nm, for an Abbe number of 6.4, which doesn't count, since the crystal absorbs at or near those wavelengths.", "Sunlight (AM1.5G) offers 10.6 mA/cm² above the band gap of 2.20 eV, of which a film 500 nm thick on a mirror, with no reflection at its front, absorbs 8.9 by direct transitions. With only the radiative loss of a perfect absorber with that gap, a film's efficiency would be 15.5%."]}, "run_times": {"this_property": ["HSE06 single point with band energies (18 atoms, 75 k-points, bands at 7 k-points): 61 s on 32 vCPUs (AMD EPYC).", "r²SCAN single point with independent-particle optics, 2 runs (18 atoms, 48 k-points): 27 s (1 k-point for the optics, 57 empty bands) and 11 min (109 empty bands) on 4 vCPUs (AMD EPYC).", "Together these used 79 vCPU-minutes."]}}